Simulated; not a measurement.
{"formula": "MgZn7Se8", "space_group": "F-43m", "property": "barrier to an ion's migration", "of": {"ion": "Mg", "charge": 2, "mechanism": "interstitial", "path": "the easiest"}, "method": {"name": "r²SCAN in a supercell, on paths from nudged elastic bands in the learned potential PET-MAD", "program": "The DFT code, with UPET 0.3.1 and ASE 3.30 for the paths", "known_error": "For insulators' own interstitials we have compared only four barriers with measurements, and plain r²SCAN was 0.2 to 0.4 eV too low for F in three fluorites, and 0.06 for Ag in AgBr."}, "notes": ["The barrier is the least energy, above the lowest form of one isolated interstitial, at which the hops that were found join into an endless path. The energy to make the interstitial, its binding to other defects, and zero-point motion are left out.", "The supercell has 64 atoms and repeats every 11.4 Å, with the crystal's lattice held. The interstitial is made by adding Mg²⁺, against a uniform background charge, so no polaron goes with it.", "The potential's own values, the hops' lengths, the neighbours at the saddle and the size corrections come from structures that the learned potential PET-MAD relaxed and DFT didn't. The potential was trained on r²SCAN, and has no notion of charge.", "Each energy has its own size correction, for the strain between the defect and its periodic copies, which the potential finds in a cell of 256 atoms.", "The limiting hop is that of DFT's path, and needn't be the one that sets the potential's own barrier.", "The search follows a limited number of forms and hops, and can miss a lower path.", "Fixed settings of the search for hops, unless a run says otherwise: BFGS relaxes the defect's forms to 0.015 eV/Å or for 150 steps, whichever comes first. A band starts with 5 to 9 images between its ends, and has springs of 1 eV/Å² and the improved tangent. FIRE moves it to 0.3 eV/Å or for 25 steps, and then, with its top image climbing and looser limits for the others, to 0.04 eV/Å or for 80 steps. A band that passes a resting place is split there. A top image that hasn't settled is then moved on its own, by BFGS. A hop is given up if its ends relax to other places, if over 0.12 eV/Å is left on its top image, or if an atom jumps over 2.2 Å between images. In a larger cell BFGS relaxes each form and saddle to 0.01 eV/Å or for 110 steps, with a saddle kept from moving along its band. Any band still running 120 minutes into the search is stopped, and so is any relaxation at 180 minutes.", "Fixed settings of DFT's correction of a hop: it takes up to 10 quasi-Newton steps, which start from the potential's force constants and move no atom over 0.2 Å. They end once the next is predicted to change the energy by under 0.02 eV, or 0.06 after the last that is allowed, and that change is added. A saddle whose first forces reach 0.15 eV/Å (rms) is also tested by a step off it, if any step is left.", "The remaining notes are on the crystal's structure and ground state.", "The gap in r²SCAN is typically 20 to 30% too narrow, by our tests."], "values": {"barrier_eV": 0.8, "path_crosses_the_crystal": "in all three directions", "hops_calculated_in_DFT": [{"between": "form A and form D", "length_Å": 2.46, "direction": "along ⟨111⟩", "saddle_above_the_lowest_form_eV": 0.78}, {"between": "form C and form D", "length_Å": 2.44, "direction": "along ⟨111⟩", "saddle_above_the_lowest_form_eV": 0.8}], "energy_above_the_lowest_form_eV": {"form A": 0.0, "form B": 0.07, "form C": 0.12}, "neighbours_of_the_moving_ion": {"at_the_limiting_saddle": "3 Se at 2.45 Å and 3 Zn at 2.70 Å", "nearest_other_atom_there": "Se at 3.63 Å", "nearest_Se_there_had_they_not_moved": "2.36 Å"}, "size_correction_in_the_barrier_eV": -0.03, "by_the_learned_potential_alone": {"barrier_eV": 0.85, "energies_along_the_limiting_hop_without_size_correction_eV": [0.07, 0.25, 0.66, 0.88, 0.73, 0.39, 0.22], "limiting_hop_bows_by_Å": 0.0}}, "structure": {"cell": {"a": 11.402}, "sites": [["Mg", "4a", 0, 0, 0], ["Zn", "4b", 0.5, 0.5, 0.5], ["Zn", "24g", 0, 0.25, 0.25], ["Se", "16e", 0.128, 0.128, 0.128], ["Se", "16e", 0.6251, 0.6251, 0.6251]], "relaxed_in": "r²SCAN", "starting_structure": "an ordered model of a disordered alloy, made by putting other elements into a structure from the Materials Project or the Crystallography Open Database and relaxing it with the learned potential PET-OMat"}, "ground_state": {"method": "r²SCAN", "program": "dft", "energy_above_hull_meV_per_atom": 9, "magnetic_order": "none"}, "notes_on_the_results": {"notes": ["As the potential relaxes it, without DFT, the interstitial can rest in several forms. Form A is at (0.25, 0.25, 0.25), with 4 Se at 2.46 Å and 6 Zn at 3.04 Å. Form B, which is 0.06 eV higher, is at (0.25, 0.25, 0.75), with 4 Se at 2.51 Å and 6 Zn at 3.00 Å. Form C, which is 0.07 eV higher, is at (0.00, 0.25, 0.00), with 4 Se at 2.50 Å and 5 Zn at 3.00 Å. Form D, which is 0.22 eV higher, is at (0.13, 0.37, 0.13), with 4 Zn at 2.73 Å and 6 Se at 2.75 to 2.81 Å.", "For the lowest interstitial, the limiting saddle, the other forms and the other saddle, DFT's energy is that of a structure which the potential relaxed and DFT didn't, since DFT's forces on it were already small.", "On the potential's interstitial and saddle, r²SCAN found forces of 0.05 eV/Å (rms), so small that the energy to be gained by relaxing was only estimated.", "In the supercell the potential has 0.89 eV for the saddle that limits its own easiest path, and on the same structures, with no atom moved, a second potential, PET-OMat, has 0.74 eV."]}, "run_times": {"this_property": ["The learned potential PET-MAD, relaxations and nudged elastic bands for an interstitial's hops (65 atoms, at least 2 paths, minima and saddles relaxed again with 257 atoms): 60 s on 16 vCPUs (Intel Xeon).", "The learned potential PET-MAD, finite-difference Hessian to precondition DFT's steps, 5 runs (65 atoms): 39 to 52 s each on 4 vCPUs (Intel Xeon), summing to 3.9 min.", "r²SCAN single point, 5 runs (65 atoms, 1 k-point, charged cell): 28 to 32 s each on 4 vCPUs (AMD EPYC), summing to 2.5 min.", "Together these used 42 vCPU-minutes."]}}